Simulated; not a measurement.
{"formula": "C18H16O3", "space_group": "P-1", "property": "orbital make-up of the electronic states", "method": {"name": "r²SCAN+rVV10, with Löwdin's projections of the states", "program": "our DFT code", "known_error": "In our tests on 61 crystals, our DFT code and VASP agreed within 0.05 eV on a centre and 1 point on a share nine times in ten, but another choice of orbitals often changes a share by 10 to 60% of itself, and typically moves a centre by 0.1 eV, or by 0.3 for an early metal's d and 0.7 for a metal's p."}, "notes": ["Our DFT code projects the states on free atoms' orbitals, made orthogonal by Löwdin's method, and our own script averages over energy, so counts and shares are approximate.", "A shell's centre is the mean energy of the middle 80% of its filled states, over all its element's atoms, and its marks are the means around their 10% and 90% points. Its count includes its share of the bonds, so a formally empty shell has one too.", "Energies are from the valence-band top, and states are counted down to −12 eV. A shell may have gaps between its marks, so its centre is a mean and needn't be a level. Weight in a distant band can pull a mark far out, and the centre too.", "The shares of the highest filled and the lowest empty state are means over any states that are degenerate with them. Those within 0.3 eV can differ, since a flatter band nearby can outweigh that state.", "The rest of the states lies in shells that aren't named, such as most elements' outer s, or in no orbital, as between the atoms.", "The remaining notes are on the crystal's structure and ground state.", "In a crystal of molecules, the gap in r²SCAN+rVV10 was typically 35 to 45% narrower than by G₀W₀ in our tests."], "caution": "Some of these results are doubtful; see the notes after them.", "structure": {"cell": {"a": 8.503, "b": 8.943, "c": 9.973, "alpha": 99.79, "beta": 110.85, "gamma": 100.45}, "sites": [["C", "2i", -0.0015, 0.1991, 0.1255], ["C", "2i", 0.0496, 0.6604, 0.8577], ["C", "2i", 0.0231, 0.4496, 0.2794], ["C", "2i", 0.1224, 0.1733, 0.2477], ["C", "2i", 0.1474, 0.4208, 0.4002], ["C", "2i", 0.1891, 0.1951, 0.7657], ["C", "2i", 0.2353, 0.8366, 0.6027], ["C", "2i", 0.1989, 0.2823, 0.3848], ["C", "2i", 0.2402, 0.9711, 0.3445], ["C", "2i", 0.2186, 0.293, 0.901], ["C", "2i", 0.2759, 0.0071, 0.6073], ["C", "2i", 0.2798, 0.0685, 0.4931], ["C", "2i", 0.3094, 0.1126, 0.752], ["C", "2i", 0.3332, 0.2426, 0.5075], ["C", "2i", 0.3713, 0.315, 0.0258], ["C", "2i", 0.4125, 0.4329, 0.1676], ["C", "2i", 0.4586, 0.128, 0.8779], ["C", "2i", 0.511, 0.7708, -0.0119], ["H", "2i", -0.0169, 0.5576, 0.2919], ["H", "2i", 0.0582, 0.8876, 0.9803], ["H", "2i", 0.0717, 0.1819, 0.6686], ["H", "2i", 0.1458, 0.6385, 0.9529], ["H", "2i", 0.1496, 0.8121, 0.6602], ["H", "2i", 0.1787, 0.7607, 0.4908], ["H", "2i", 0.1217, 0.3535, 0.9101], ["H", "2i", 0.2068, 0.5059, 0.5073], ["H", "2i", 0.3566, 0.8073, 0.6624], ["H", "2i", 0.3453, 0.3094, 0.6144], ["H", "2i", 0.3918, 0.7567, 0.8926], ["H", "2i", 0.2963, 0.4642, 0.1729], ["H", "2i", 0.4206, 0.7557, 0.4359], ["H", "2i", 0.4968, 0.4593, 0.8257], ["H", "2i", 0.4734, 0.3911, 0.2653], ["H", "2i", 0.4466, 0.9358, 0.1297], ["O", "2i", 0.1715, 0.0341, 0.2279], ["O", "2i", 0.2622, 0.8412, 0.3127], ["O", "2i", 0.4948, 0.2814, 0.491]], "relaxed_in": "r²SCAN+rVV10", "starting_structure": "a measured one from the Crystallography Open Database"}, "values": {"filled_shells": {"C 2p": {"electrons_per_atom": 2.8, "centre_eV": -4.41, "lower_mark_eV": -9.2, "upper_mark_eV": -0.5}, "H 1s": {"electrons_per_atom": 0.7, "centre_eV": -5.21, "lower_mark_eV": -10.1, "upper_mark_eV": -2.3}, "O 2p": {"electrons_per_atom": 4.6, "centre_eV": -3.86, "lower_mark_eV": -8.4, "upper_mark_eV": -0.7}}, "shares_within_0.3_eV_of_the_valence_band_top_percent": {"C 2p": 84, "O 2p": 12, "H 1s": 3, "the rest": 1}, "shares_within_0.3_eV_of_the_conduction_band_bottom_percent": {"C 2p": 74, "O 2p": 18, "H 1s": 4, "the rest": 5}, "shares_of_the_highest_filled_state_percent": {"C 2p": 92, "H 1s": 4, "O 2p": 3, "the rest": 1}, "shares_of_the_lowest_empty_state_percent": {"C 2p": 74, "O 2p": 17, "H 1s": 4, "the rest": 5}}, "ground_state": {"method": "r²SCAN+rVV10", "program": "our DFT code", "energy_above_hull_meV_per_atom": 189, "magnetic_order": "none"}, "notes_on_the_results": {"notes": ["What a shell has below the lowest energy that is counted, as in the 2s bands of N, O and F, is left out, so its count can be short. That limit may run through a band here, so the marks and centres of H 1s may depend on it.", "The remaining notes are on the crystal's structure and ground state.", "The crystal's relaxation moved far from the starting structure.", "Its volume ends 9% smaller and its cell's a ends 6% shorter than in the measured structure from which it began. The calculation leaves out thermal and zero-point expansion."]}, "run_times": {"this_property": ["Our DFT code, r²SCAN+rVV10 single point with density of states (74 atoms, 36 k-points, 336-point k-mesh for the density of states): 2.8 min on 16 vCPUs (AMD EPYC)."]}}